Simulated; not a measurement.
{"formula": "Cs2CdFe3F12", "space_group": "C2/m", "property": "relaxed structure and formation energy", "method": {"name": "r²SCAN+U (U = 2.5 eV on Fe)", "program": "dft", "known_error": "On oxides and halides with a U in our tests, it missed measured formation enthalpies by 0.03 eV per atom and volumes by 1% on average. Its competing phases and elements may have used any of our builds. Put on one zero, their energies agreed within 0.13 meV per atom in nine of ten, but about one magnetic run in fifty ended in another state."}, "notes": ["A learned potential took the relaxation's first steps, and DFT finished it. No distortion of lower symmetry was looked for, except any that an order of spins or orbitals brings, so the crystal may be unstable against one.", "The hull is built from a list of measured and predicted phases of these elements, in the same method. Most of those were relaxed by a learned potential and then loosely by DFT, which in a few left the potential's cell as it was.", "The energies of the metals with a U, and of O₂, F₂ and Cl₂, each have a shift that is fitted to measured formation enthalpies.", "In our tests on fluorides of Cr and Co, the method favoured the metal's higher valence by about 0.2 eV per metal atom, which bears on the energy above the hull.", "A label such as Fe1 counts that element's sites, in the structure's order.", "The formation energy is relative to bcc Cs, hcp Cd, Fe's fitted energy and F₂'s fitted energy.", "In our tests on five chlorides and bromides, the gap in r²SCAN with a U was up to 1.5 eV too narrow. We have tested no fluoride, whose gap may be several eV too narrow.", "r²SCAN+U can choose the wrong magnetic order, or give one to a crystal that really has none.", "With a U, an order of the d orbitals can distort a crystal far more than it really does."], "caution": "Some of these results are doubtful; see the notes after them.", "values": {"formation_energy_eV_per_atom": -2.744, "energy_above_hull_meV_per_atom": 8, "band_gap_eV": 0.71, "gap_is_direct": true, "least_direct_gap_eV": 0.71, "density_g_per_cm3": 4.28, "volume_Å3_per_atom": 16.69, "magnetic_order": "ferrimagnetic", "kind_of_order_is_decided_in_this_method": false, "net_moment_μB_per_formula_unit": 4.0, "dimensions_of_bonding": 3, "is_polar": false, "nearest_neighbours_Å": {"Fe–F": 1.91, "Cd–F": 2.2, "Cs–F": 3.09}, "neighbours": {"Cs": "8 F at 3.09 to 3.49 Å [3 more F at 3.69 to 3.70 Å]", "Cd": "6 F (2 at 2.20 and 4 at 2.24 Å) [CdF₆ octahedron, angles 83 to 97°]", "Fe1": "6 F (2 at 1.98 and 4 at 2.11 Å) [FeF₆ octahedron, angles 80 to 100°]", "Fe2": "6 F (2 at 1.91, 2 at 1.93 and 2 at 1.95 Å) [FeF₆ octahedron]", "F1 and F4": "1 Fe at 1.93 to 1.98 Å, 1 Cd at 2.20 to 2.24 Å (Fe–F–Cd 126 to 129°) and 1 Cs at 3.09 to 3.20 Å", "F2": "2 Fe at 1.95 Å (152° apart) and 1 Cs at 3.48 Å", "F3": "2 Fe at 1.91 and 2.11 Å (137° apart) and 2 Cs at 3.22 and 3.49 Å"}, "shortest_distances_of_other_pairs_Å": {"Cd–Fe": 3.73, "Fe–Fe": 3.75}, "lowest_mixture_of_other_formulas": [{"formula": "CsFe2F6", "space_group": "Pnma", "share_of_atoms": 0.5, "formation_energy_eV_per_atom": -2.766, "structure_is_from": "the Materials Project"}, {"formula": "CsCdFeF6", "space_group": "Pnma", "share_of_atoms": 0.5, "formation_energy_eV_per_atom": -2.738, "structure_is_by_analogy": true}], "energy_above_that_mixture_meV_per_atom": 8}, "structure": {"cell": {"a": 12.925, "b": 7.589, "c": 7.461, "beta": 124.84}, "sites": [["Cs", "4i", 0.3785, 0, 0.1457], ["Cd", "2a", 0, 0, 0], ["Fe", "2c", 0, 0, 0.5], ["Fe", "4f", 0.25, 0.25, 0.5], ["F", "4i", 0.0886, 0, 0.8209], ["F", "4i", 0.2939, 0, 0.5428], ["F", "8j", 0.1133, 0.2132, 0.5277], ["F", "8j", 0.138, 0.2178, 0.1876]], "relaxed_in": "r²SCAN+U (U = 2.5 eV on Fe)", "before_relaxation": {"source": "a calculated one from the Alexandria database", "space_group": "R-3m", "cell": {"a": 7.62, "c": 18.677}, "sites": [["Cs", "6c", 0, 0, 0.3796], ["Cd", "3a", 0, 0, 0], ["Fe", "9d", 0.5, 0, 0.5], ["F", "18h", 0.1273, 0.8727, 0.1776], ["F", "18h", 0.1477, 0.8523, 0.9382]]}}, "notes_on_the_results": {"notes": ["The crystal's relaxation began in space group R-3m with 18 atoms in the primitive cell, and didn't keep that symmetry.", "Through its 6 F, Cd shares corners with 6 Fe. Through its 6 F, each Fe shares corners with 2 Cd and 4 Fe (Fe–F–Fe 137 to 152°). That count leaves out Cs.", "No other structure of this formula was found to lie lower.", "The magnetic order is undecided, since the lowest states are too close to rank with confidence.", "Occupations of the d shells' natural orbitals, out of 1 for each spin, with U = 2.5 eV on Fe: Fe2, majority 0.99 × 5 and minority 0.22, 0.19, 0.09, 0.08, 0.07; Fe1, majority 1.00 × 3, 0.99 × 2 and minority 0.98, 0.10, 0.06, 0.03 × 2.", "The electrons with a U may settle in several states, and this is the lowest that a search found in this cell. The orbitals with a U have less symmetry than the starting structure, and the atoms were free to follow.", "The band gap is direct, at the zone-boundary point k = (0.5, 0.5, 0). Both edges of the gap belong to the minority spin. The conduction bands are as low at the zone-boundary point k = (0.5, 0.5, −0.5), to within 0.01 eV. Here k is in the reciprocal axes of the conventional cell."]}, "run_times": {"relaxation_and_ground_state": ["The learned potential PET-OMat, first guess at the structure, which DFT may not use (18 atoms): 8 s on 4 vCPUs (Intel Xeon).", "r²SCAN+U single point, 10 runs (18 atoms): from 11 s to 62 s (both of those: 3×3×3 k-mesh, spin-polarised) on 4 vCPUs, summing to 5.0 min.", "r²SCAN+U single point, 26 runs (spin-polarised): from 10 s (18 atoms, 128 k-points, light settings) to 3.4 min (36 atoms, 200 k-points) on 16 vCPUs, summing to 20 min.", "r²SCAN+U search for the lowest filling of the orbitals, 3 runs (18 atoms, spin-polarised, light settings): from 63 s (12 k-points) to 12 min (2×2×2 k-mesh) on 4 vCPUs, summing to 17 min.", "r²SCAN+U relaxation, 8 runs (spin-polarised): from 33 s (18 atoms, 5×5×5 k-mesh, 5 steps) to 2.1 min (36 atoms, 64 k-points, 8 steps) on 16 vCPUs, summing to 11 min.", "r²SCAN+U single point with band energies, 2 runs (18 atoms, 128 k-points, spin-polarised): 44 s (bands at 75 k-points) and 55 s (bands at 228 k-points) on 16 vCPUs (Intel Xeon).", "Together these used 10 vCPU-hours."]}}